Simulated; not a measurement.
{"formula": "MgRh2In", "space_group": "P4/mmm", "property": "plasma frequency and Fermi velocity", "method": {"name": "r²SCAN", "program": "The DFT code and BoltzTraP2 26.3.1", "known_error": "In our tests on 28 metals, its plasma frequencies missed the measured ones by 13% in the median and were mostly too high, most of all in the magnets Fe and FeSn, at 1.7 and 2.6 times the measured."}, "notes": ["BoltzTraP2 interpolated the bands from 315 irreducible k-points. The sums over the Fermi surface are at 300 K, without spin–orbit coupling. The plasma frequency is Drude's, unscreened. All electrons are taken to have one mean free path λ, which isn't calculated. Correlations that make electrons heavier are left out."], "structure": {"cell": {"a": 4.437, "c": 3.167}, "sites": [["Mg", "1a", 0, 0, 0], ["Rh", "2e", 0, 0.5, 0.5], ["In", "1c", 0.5, 0.5, 0]], "relaxed_in": "r²SCAN", "starting_structure": "a calculated one from the Open Quantum Materials Database"}, "values": {"plasma_frequency_eV": 5.53, "rms_fermi_velocity_1e5_m_per_s": 7.36, "resistivity_times_mean_free_path_1e-16_ohm_m2": 12.6, "lowest_plasma_frequency_eV": 5.51, "highest_plasma_frequency_eV": 5.57, "resistivity_times_mean_free_path_along_best_axis_1e-16_ohm_m2": 12.5, "resistivity_times_mean_free_path_along_worst_axis_1e-16_ohm_m2": 12.6}, "ground_state": {"method": "r²SCAN", "program": "dft", "energy_above_hull_meV_per_atom": 12, "magnetic_order": "none"}, "notes_on_the_results": {"notes": ["The plasma frequency is 5.51 eV in the ab plane and 5.57 along c, with a root mean square of 5.53. On their own k-mesh, these sums have 0.34 states per eV and atom at the Fermi level.", "The resistivity times λ is 12.6 × 10⁻¹⁶ Ω m² in the ab plane and 12.5 along c, with a harmonic mean of 12.6.", "The remaining notes are on the crystal's structure and ground state.", "The crystal lies 12 meV per atom above another structure of this formula, one from the Materials Project in space group Fm-3m."]}, "run_times": {"this_property": ["r²SCAN single point with band energies, 3 runs (4 atoms, 686 k-points): from 9 s (bands at 125 k-points) to 14 s (bands at 320 k-points) on 4 vCPUs (AMD EPYC), summing to 32 s.", "BoltzTraP2, band interpolation and Boltzmann transport, 2 runs (4 atoms, 5 bands): 7 s (125 irreducible k-points) and 9 s (315 irreducible k-points) on 4 vCPUs (AMD EPYC).", "Together these used 3.2 vCPU-minutes."]}}